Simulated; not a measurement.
{"formula": "C16H13FO3S", "space_group": "P-1", "property": "orbital make-up of the electronic states", "method": {"name": "r²SCAN+rVV10, with Löwdin's projections of the states", "program": "our DFT code", "known_error": "In our tests on 61 crystals, our DFT code and VASP agreed within 0.05 eV on a centre and 1 point on a share nine times in ten, but another choice of orbitals often changes a share by 10 to 60% of itself, and typically moves a centre by 0.1 eV, or by 0.3 for an early metal's d and 0.7 for a metal's p."}, "notes": ["Our DFT code projects the states on free atoms' orbitals, made orthogonal by Löwdin's method, and our own script averages over energy, so counts and shares are approximate.", "A shell's centre is the mean energy of the middle 80% of its filled states, over all its element's atoms, and its marks are the means around their 10% and 90% points. Its count includes its share of the bonds, so a formally empty shell has one too.", "Energies are from the valence-band top, and states are counted down to −12 eV. A shell may have gaps between its marks, so its centre is a mean and needn't be a level. Weight in a distant band can pull a mark far out, and the centre too.", "The shares of the highest filled and the lowest empty state are means over any states that are degenerate with them. Those within 0.3 eV can differ, since a flatter band nearby can outweigh that state.", "The rest of the states lies in shells that aren't named, such as most elements' outer s, or in no orbital, as between the atoms.", "The remaining notes are on the crystal's structure and ground state.", "In a crystal of molecules, the gap in r²SCAN+rVV10 was typically 35 to 45% narrower than by G₀W₀ in our tests."], "caution": "Some of these results are doubtful; see the notes after them.", "structure": {"cell": {"a": 7.223, "b": 9.34, "c": 10.127, "alpha": 85.48, "beta": 76.45, "gamma": 82.39}, "sites": [["C", "2i", 0.0209, 0.0484, 0.3159], ["C", "2i", 0.0313, 0.1504, 0.8583], ["C", "2i", 0.1367, 0.9153, 0.1099], ["C", "2i", 0.1465, 0.0182, 0.6516], ["C", "2i", 0.1605, 0.0149, 0.199], ["C", "2i", 0.1692, 0.1175, 0.7403], ["C", "2i", 0.1913, 0.6268, 0.3766], ["C", "2i", 0.2208, 0.5362, 0.8465], ["C", "2i", 0.2266, 0.5511, 0.4925], ["C", "2i", 0.2266, 0.5481, 0.2607], ["C", "2i", 0.2488, 0.498, 0.7043], ["C", "2i", 0.2867, 0.8794, -0.016], ["C", "2i", 0.2967, 0.4041, 0.498], ["C", "2i", 0.3114, 0.3729, 0.6369], ["C", "2i", 0.2939, 0.4017, 0.2664], ["C", "2i", 0.3329, 0.3252, 0.3812], ["H", "2i", 0.0415, 0.1278, 0.382], ["H", "2i", 0.058, 0.2242, 0.9275], ["H", "2i", 0.071, 0.5798, 0.8849], ["H", "2i", 0.1419, 0.7414, 0.3752], ["H", "2i", 0.2052, 0.5996, 0.165], ["H", "2i", 0.2213, 0.8585, 0.9016], ["H", "2i", 0.2582, 0.9913, 0.5622], ["H", "2i", 0.2598, 0.4423, 0.9092], ["H", "2i", 0.29, 0.0677, 0.175], ["H", "2i", 0.3092, 0.6206, 0.8526], ["H", "2i", 0.374, 0.9677, 0.9503], ["H", "2i", 0.383, 0.7839, 0.0038], ["H", "2i", 0.3896, 0.2118, 0.3794], ["O", "2i", 0.1991, 0.6071, 0.6176], ["O", "2i", 0.4243, 0.2227, 0.8353], ["O", "2i", 0.4792, 0.8727, 0.3977], ["S", "2i", 0.3797, 0.2036, 0.7065], ["F", "2i", 0.3253, 0.3308, 0.1499]], "relaxed_in": "r²SCAN+rVV10", "starting_structure": "a measured one from the Crystallography Open Database"}, "values": {"filled_shells": {"C 2p": {"electrons_per_atom": 2.8, "centre_eV": -4.66, "lower_mark_eV": -9.1, "upper_mark_eV": -0.8}, "H 1s": {"electrons_per_atom": 0.7, "centre_eV": -5.27, "lower_mark_eV": -9.2, "upper_mark_eV": -2.9}, "O 2p": {"electrons_per_atom": 4.6, "centre_eV": -3.92, "lower_mark_eV": -7.9, "upper_mark_eV": -1.8}, "S 3p": {"electrons_per_atom": 1.7, "centre_eV": -7.33, "lower_mark_eV": -10.7, "upper_mark_eV": -4.6}, "F 2p": {"electrons_per_atom": 5.3, "centre_eV": -5.78, "lower_mark_eV": -8.9, "upper_mark_eV": -3.1}}, "shares_within_0.3_eV_of_the_valence_band_top_percent": {"C 2p": 88, "O 2p": 6, "F 2p": 3, "H 1s": 2, "the rest": 1}, "shares_within_0.3_eV_of_the_conduction_band_bottom_percent": {"C 2p": 79, "O 2p": 6, "H 1s": 4, "S 3p": 3, "the rest": 8}, "shares_of_the_highest_filled_state_percent": {"C 2p": 92, "H 1s": 4, "F 2p": 2, "O 2p": 2, "the rest": 1}, "shares_of_the_lowest_empty_state_percent": {"C 2p": 81, "O 2p": 6, "H 1s": 4, "S 3p": 2, "the rest": 7}}, "ground_state": {"method": "r²SCAN+rVV10", "program": "our DFT code", "energy_above_hull_meV_per_atom": 232, "magnetic_order": "none"}, "notes_on_the_results": {"notes": ["What a shell has below the lowest energy that is counted, as in the 2s bands of N, O and F, is left out, so its count can be short. That limit may run through a band here, so the marks and centres of S 3p may depend on it.", "The remaining notes are on the crystal's structure and ground state.", "The crystal's relaxation moved far from the starting structure.", "Its volume ends 7% smaller and its cell's c ends 10% shorter than in the measured structure from which it began. The calculation leaves out thermal and zero-point expansion."]}, "run_times": {"this_property": ["Our DFT code, r²SCAN+rVV10 single point with density of states (68 atoms, 36 k-points, 288-point k-mesh for the density of states): 4.4 min on 16 vCPUs (Intel Xeon)."]}}